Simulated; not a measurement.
{"formula": "Rb2Cd2(SO4)3", "space_group": "P2_13", "property": "orbital make-up of the electronic states", "method": {"name": "r²SCAN, with Löwdin's projections of the states", "program": "our DFT code", "known_error": "In our tests on 61 crystals, our DFT code and VASP agreed within 0.05 eV on a centre and 1 point on a share nine times in ten, but another choice of orbitals often changes a share by 10 to 60% of itself, and typically moves a centre by 0.1 eV, or by 0.3 for an early metal's d and 0.7 for a metal's p."}, "notes": ["Our DFT code projects the states on free atoms' orbitals, made orthogonal by Löwdin's method, and our own script averages over energy, so counts and shares are approximate.", "A shell's centre is the mean energy of the middle 80% of its filled states, over all its element's atoms, and its marks are the means around their 10% and 90% points. Its count includes its share of the bonds, so a formally empty shell has one too.", "What a shell has below the lowest energy that is counted, as in the 2s bands of N, O and F, is left out, so its count can be short.", "In our tests against measurement (in arXiv:1505.05245 and arXiv:2007.11150), r²SCAN put the d states of Zn and Cd 1.6 to 3.2 eV too high.", "Energies are from the valence-band top, and states are counted down to −12 eV, or −17 for Rb 4p and Cd 4d. A shell may have gaps between its marks, so its centre is a mean and needn't be a level. Weight in a distant band can pull a mark far out, and the centre too.", "The shares of the highest filled and the lowest empty state are means over any states that are degenerate with them. Those within 0.3 eV can differ, since a flatter band nearby can outweigh that state.", "These states are calculated without spin–orbit coupling, which would split Rb 4p.", "The remaining notes are on the crystal's structure and ground state.", "The gap in r²SCAN is typically 20 to 30% too narrow, by our tests."], "caution": "Some of these results are doubtful; see the notes after them.", "values": {"filled_shells": {"Rb 4p": {"electrons_per_atom": 6.0, "centre_eV": -8.33, "lower_mark_eV": -8.5, "upper_mark_eV": -8.0}, "Cd 4d": {"electrons_per_atom": 10.0, "centre_eV": -5.79, "lower_mark_eV": -7.2, "upper_mark_eV": -3.9}, "S 3p": {"electrons_per_atom": 1.2, "centre_eV": -5.85, "lower_mark_eV": -7.2, "upper_mark_eV": -3.3}, "O 2p": {"electrons_per_atom": 5.0, "centre_eV": -2.63, "lower_mark_eV": -7.0, "upper_mark_eV": -0.2}}, "shares_within_0.3_eV_of_the_valence_band_top_percent": {"O 2p": 97, "Cd 4d": 2, "the rest": 1}, "shares_within_0.3_eV_of_the_conduction_band_bottom_percent": {"O 2p": 6, "the rest": 93}, "shares_of_the_highest_filled_state_percent": {"O 2p": 97, "Cd 4d": 2, "the rest": 1}, "shares_of_the_lowest_empty_state_percent": {"O 2p": 5, "the rest": 95}}, "structure": {"cell": {"a": 10.402}, "sites": [["Rb", "4a", 0.0653, 0.0653, 0.0653], ["Rb", "4a", 0.3047, 0.3047, 0.3047], ["Cd", "4a", 0.5836, 0.5836, 0.5836], ["Cd", "4a", 0.8356, 0.8356, 0.8356], ["S", "12b", 0.0242, 0.7364, 0.1267], ["O", "12b", 0.0075, 0.599, 0.156], ["O", "12b", -0.0037, 0.8115, 0.2449], ["O", "12b", 0.0259, 0.9344, 0.78], ["O", "12b", 0.0827, 0.1579, 0.7614]], "relaxed_in": "r²SCAN", "starting_structure": "a measured one from the Crystallography Open Database"}, "ground_state": {"method": "r²SCAN", "program": "our DFT code", "energy_above_hull_meV_per_atom": 0, "magnetic_order": "none"}, "notes_on_the_results": {"notes": ["The highest energy at which Rb 4p holds most of the states is −8.19 eV, and the next band begins 0.80 eV above that.", "The rest of the states lies in shells that aren't named, such as most elements' outer s, or in no orbital, as between the atoms. At the conduction-band bottom it is so large that the named shells are a poor description. Most metals' empty p shells aren't projected on, so their neighbours' counts and shares take in part of that weight."]}, "run_times": {"this_property": ["Our DFT code, r²SCAN single point with density of states (76 atoms, 3×3×3 k-mesh, 6×6×6 k-mesh for the density of states): 8.1 min on 16 vCPUs (Intel Xeon)."]}}